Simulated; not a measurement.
{"formula": "Na5WO4N", "space_group": "Cmc2_1", "property": "Seebeck coefficient against doping and temperature", "of": {"carriers": "holes"}, "method": {"name": "Boltzmann equation at a constant relaxation time, on HSE06's bands with spin–orbit coupling, as our own script fitted them to its levels and r²SCAN's", "program": "The DFT code and BoltzTraP2 26.3.1", "known_error": "In our only tests with gaps over 1 eV in r²SCAN, on three oxides and TiCoSb, whose gaps reach 2.2 eV, it fell short of all 14 measured coefficients, typically by a third."}, "notes": ["BoltzTraP2 interpolated the bands from 90 k-points that symmetry leaves distinct, and misses further points near the edges by about 3 meV.", "Each mass is that of one parabolic band with as many holes and the same conductivity or Seebeck coefficient.", "The values without an axis are for grains of all orientations side by side.", "While one sign of carrier conducts, the coefficient depends on how the relaxation time changes with energy, and not on its length. The second set of values has scattering in proportion to the density of states, which in doped crystals missed measurements by more, nearly always falling short, and sometimes had the wrong sign.", "Doping only moves the Fermi level in the static crystal's bands, which is crude at 10²¹ per cm³. Phonon drag and polarons are left out, and whether the crystal can be so doped or so heated isn't calculated.", "The remaining notes are on the crystal's structure and ground state.", "In a wide-gap oxide of Ti, V, Nb, Ta, Mo or W, the gap in r²SCAN is typically 0 to 15% below the measured edge of absorption, by our tests."], "caution": "Some of these results are doubtful; see the notes after them.", "values": {"net_doping_per_cm3": [1e+18, 1e+19, 1e+20, 1e+21], "seebeck_coefficient_microvolt_per_K": {"300 K": [759, 561, 364, 176], "600 K": [846, 647, 449, 254], "900 K": [887, 688, 490, 293]}, "seebeck_coefficient_with_scattering_by_density_of_states_microvolt_per_K": {"300 K": [694, 496, 299, 113], "600 K": [801, 603, 405, 213], "900 K": [874, 676, 478, 286]}, "seebeck_coefficient_by_axis_microvolt_per_K": {"a": {"300 K": [775, 577, 380, 191], "600 K": [853, 655, 456, 260], "900 K": [888, 690, 492, 294]}, "b": {"300 K": [759, 561, 364, 177], "600 K": [856, 658, 460, 266], "900 K": [904, 706, 508, 311]}, "c": {"300 K": [742, 544, 346, 156], "600 K": [823, 624, 426, 230], "900 K": [860, 662, 464, 266]}}, "conductivity_over_relaxation_time_1e18_per_ohm_m_s": {"300 K": [0.0032, 0.032, 0.31, 2.7], "600 K": [0.0018, 0.018, 0.18, 1.7], "900 K": [0.0013, 0.013, 0.13, 1.2]}, "conductivity_over_relaxation_time_by_axis_1e18_per_ohm_m_s": {"a": {"300 K": [0.0035, 0.035, 0.35, 3.2], "600 K": [0.0022, 0.022, 0.22, 2.1], "900 K": [0.0016, 0.016, 0.16, 1.6]}, "b": {"300 K": [0.0029, 0.029, 0.28, 2.4], "600 K": [0.0017, 0.017, 0.17, 1.6], "900 K": [0.0013, 0.013, 0.13, 1.3]}, "c": {"300 K": [0.0032, 0.031, 0.31, 2.5], "600 K": [0.0015, 0.015, 0.15, 1.4], "900 K": [0.00097, 0.0097, 0.097, 0.91]}}, "fermi_level_below_the_valence_band_top_eV": {"300 K": [-0.17, -0.11, -0.05, 0.01], "600 K": [-0.41, -0.29, -0.17, -0.05], "900 K": [-0.67, -0.49, -0.31, -0.13]}, "conductivity_mass_in_electron_masses": {"300 K": [8.8, 8.8, 9.0, 10], "600 K": [16, 16, 16, 17], "900 K": [22, 22, 22, 23]}, "seebeck_mass_in_electron_masses": {"300 K": [7.8, 7.8, 7.8, 7.8], "600 K": [7.6, 7.6, 7.6, 7.5], "900 K": [7.0, 7.0, 7.0, 6.9]}, "highest_power_factor_over_relaxation_time_1e10_W_per_m_K2_s": {"300 K": 8.4, "600 K": 11, "900 K": 11}, "doping_at_that_power_factor_per_cm3": {"300 K": 1e+21, "600 K": 1e+21, "900 K": 1e+21}, "seebeck_coefficient_at_that_power_factor_microvolt_per_K": {"300 K": 179, "600 K": 254, "900 K": 293}, "gap_of_these_bands_eV": 4.65}, "structure": {"cell": {"a": 9.808, "b": 5.758, "c": 10.557}, "sites": [["Na", "4a", 0, 0.0878, 0], ["Na", "8b", 0.1848, 0.1511, 0.2308], ["Na", "8b", 0.1919, 0.4816, 0.4799], ["W", "4a", 0, 0.2906, 0.7156], ["O", "8b", 0.1354, 0.2221, 0.8459], ["O", "8b", 0.1366, 0.1691, 0.6012], ["N", "4a", 0, 0.4057, 0.1859]], "relaxed_in": "r²SCAN", "starting_structure": "a calculated one from the Materials Project"}, "ground_state": {"method": "r²SCAN", "program": "dft", "energy_above_hull_meV_per_atom": 0, "magnetic_order": "none"}, "notes_on_the_results": {"notes": ["The holes are so heavy that they may hop rather than move in bands, which the calculation assumes.", "The bands are r²SCAN's, corrected by a fit to HSE06's own levels at 50 k-points. Near the edges the fit misses a point that is left out of it by about 18 meV, on average.", "The bands have a gap of 4.65 eV, against a gap of 3.71 eV in r²SCAN with spin–orbit coupling.", "Within 0.3 eV of their top, the valence bands have maxima at a point near k = (0, 0.64, 0) (2 valleys), at a point near k = (0, 0.64, 0.5) (2 valleys, 0.05 eV lower), at a point near k = (0, 0.61, 0.17) (2 valleys, in one spin–orbit branch, 0.09 eV lower), at a point near k = (0, 0.61, 0.11) (2 valleys, in one spin–orbit branch, 0.11 eV lower) and further off at other points. Here k is in the reciprocal axes of the conventional cell. Near the valence band's top the fit misses one of HSE06's own levels by 64 meV, so a valley there may be only the fit's, and the holes' masses and coefficients may be well off. Near the conduction band's bottom the fit misses one of HSE06's own levels by 30 meV. Valleys with a barrier of under 15 meV between them count as one. Where the coupling parts the spins, a valley that is named for a point may lie beside it.", "The highest power factor is sought among the dopings of 10¹⁷ to 10²¹ per cm³ that give the coefficient the carriers' own sign, and leave the Fermi level within 0.5 eV of the gap. At 600 and 900 K it is still rising at one of those limits."]}, "run_times": {"this_property": ["r²SCAN+SOC single point with band energies, 6 runs (22 atoms, 32 k-points): from 31 s (bands at 8 k-points) to 1.7 min (bands at 76 k-points) on 16 vCPUs (Intel Xeon), summing to 5.9 min.", "Gaussian-process model of a hybrid's correction to the bands, 4 runs: 1 to 3 s each on 4 vCPUs (AMD EPYC), summing to 8 s.", "HSE06+SOC single point with band energies, 6 runs (22 atoms, 18 k-points, light settings): from 2.2 min (bands at 6 k-points) to 4.0 min (bands at 9 k-points) on 32 vCPUs (Intel Xeon), summing to 18 min.", "BoltzTraP2, band interpolation and Boltzmann transport (22 atoms, 36 bands, 90 irreducible k-points): 14 s on 4 vCPUs (AMD EPYC).", "BoltzTraP2, band interpolation and search for valleys (22 atoms, 36 bands, 90 irreducible k-points): 8 s on 4 vCPUs (AMD EPYC).", "Together these used 11 vCPU-hours."]}}